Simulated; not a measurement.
{"formula": "K3V(PO4)2", "space_group": "P-3m1", "property": "effective masses", "method": {"name": "r²SCAN+U without spin–orbit coupling or phonons, as the bare bands' conductivity masses, averaged over each edge's carriers at 300 K", "program": "The DFT code and BoltzTraP2 26.3.1"}, "notes": ["A carrier's mass is the harmonic mean over directions.", "The distance to the next band is the least at one k-point, among the states within 0.1 eV of the edge.", "The masses are averaged over magnetic domains.", "The moments are held in their order, which a real crystal may have lost at 300 K. Another order, even of nearly the same energy, can halve or double a heavy mass.", "Values are capped at 50 mₑ. A heavier mass is only rough, and the interpolation's noise can make it far too light.", "These masses can depend strongly on the U, and with the same U two codes differed by a quarter in one of our tests. Real carriers in such a crystal may hop as small polarons, which are left out.", "The remaining notes are on the crystal's structure and ground state.", "In our tests on oxides, the gap in r²SCAN with a U missed measured ones by 0.5 eV on average, and was about as often too wide as too narrow.", "r²SCAN+U can choose the wrong magnetic order, or give one to a crystal that really has none."], "caution": "Some of these results are doubtful; see the notes after them.", "values": {"electron_mass_mₑ": 5.0, "electron_masses_by_direction_mₑ": {"in the ab plane": 3.3, "along c": "over 50"}, "electron_density_of_states_mass_mₑ": 5.6, "effective_density_of_conduction_states_at_300_K_per_cm3": 3.4e+20, "distance_to_the_next_conduction_band_of_its_spin_eV": 1.2, "hole_mass_mₑ": 4.8, "hole_masses_by_direction_mₑ": {"in the ab plane": 3.2, "along c": "over 50"}, "hole_density_of_states_mass_mₑ": 7.6, "effective_density_of_valence_states_at_300_K_per_cm3": 5.3e+20, "distance_to_the_next_valence_band_of_its_spin_eV": 0.13}, "structure": {"cell": {"a": 5.393, "c": 7.494}, "sites": [["K", "1a", 0, 0, 0], ["K", "2d", "1/3", "2/3", 0.2706], ["V", "1b", 0, 0, 0.5], ["P", "2d", "1/3", "2/3", 0.7258], ["O", "2d", "1/3", "2/3", 0.9266], ["O", "6i", 0.1771, 0.8229, 0.6552]], "relaxed_in": "r²SCAN+U (U = 1 eV on V)", "starting_structure": "a calculated one from the Alexandria database"}, "ground_state": {"method": "r²SCAN+U", "program": "dft", "energy_above_hull_meV_per_atom": 16, "magnetic_order": "antiferromagnetic"}, "notes_on_the_results": {"notes": ["Electrons: 3.34 mₑ in the ab plane and 430 along c, with a harmonic mean of 5.00. Their density-of-states mass, with all bands and valleys, is 5.64 mₑ. At the edge's own wavevector, the next band of its spin lies 1.28 eV higher. Among the states within 0.1 eV of the edge, that vertical distance falls to about 1.20 eV.", "Holes: 3.17 mₑ in the ab plane and 23000 along c, with a harmonic mean of 4.75. Their density-of-states mass, with all bands and valleys, is 7.64 mₑ. At the edge's own wavevector, the next band of its spin lies 0.24 eV lower. Among the states within 0.1 eV of the edge, that vertical distance falls to about 0.13 eV.", "The gap of these bands, 1.42 eV, is well under HSE06's, 3.05, but HSE06 can overstate the gaps of such compounds, so either may be the nearer.", "The magnetic cell is twice as large as the crystal's primitive cell. That folds the bands, so the next band can be the same one, brought from another wavevector.", "The remaining notes are on the crystal's structure and ground state.", "The crystal lies 16 meV per atom above another structure of this formula, in space group P2_1/c."], "on_the_method": {"known_error": "We have no test on magnets or on bands as narrow as its electrons' and holes', whose masses depend strongly on the functional and the U, and whose real carriers often hop as small polarons."}}, "run_times": {"this_property": ["r²SCAN+U single point with band energies, 6 runs (28 atoms, 144 k-points, spin-polarised): from 17 s (bands at 1 k-point) to 1.7 min (bands at 320 k-points) on 16 vCPUs, summing to 6.6 min.", "BoltzTraP2, band interpolation and Boltzmann transport (28 atoms, 6 bands, 543 irreducible k-points): 6 s on 4 vCPUs (AMD EPYC).", "Together these used 1.8 vCPU-hours."]}}